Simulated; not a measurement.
{"formula": "RbGaI2", "space_group": "R-3m", "property": "relaxed structure and formation energy", "method": {"name": "r²SCAN+rVV10", "program": "our DFT code"}, "notes": ["A learned potential took the relaxation's first steps, and DFT finished it. No distortion of lower symmetry was looked for, except any that an order of spins or orbitals brings, so the crystal may be unstable against one.", "The values with spin–orbit coupling rest on a further run, with no atom moved. All the others leave it out. In our tests on six compounds, our DFT code and VASP differed by 0.01 eV per atom on average in the coupling's effect on the formation energy.", "The hull is built from a list of measured and predicted phases of these elements, in the same method. Most of those were relaxed by a learned potential and then loosely by DFT, which in a few left the potential's cell as it was.", "The formation energy is relative to bcc Rb, α-Ga and solid I₂.", "Our list of phases has no other structure of this formula, so none was compared.", "The gap of a halide in r²SCAN+rVV10 is typically 25 to 35% too narrow, by our tests."], "values": {"formation_energy_eV_per_atom": -0.962, "energy_above_hull_meV_per_atom": 130, "cohesive_energy_eV_per_atom": 2.65, "band_gap_eV": 2.94, "gap_is_direct": false, "least_direct_gap_eV": 3.09, "density_g_per_cm3": 4.09, "volume_Å3_per_atom": 41.53, "magnetic_order": "none", "formation_energy_with_spin_orbit_eV_per_atom": -0.949, "band_gap_with_spin_orbit_eV": 2.89, "least_direct_gap_with_spin_orbit_eV": 2.99, "dimensions_of_bonding": 3, "is_polar": false, "nearest_neighbours_Å": {"Ga–I": 3.33, "Rb–I": 3.6}, "neighbours": {"Rb": "6 I at 3.60 Å [RbI₆ octahedron, angles 85 to 95°]", "Ga": "6 I at 3.33 Å [GaI₆ octahedron, angles 86 to 94°]", "I": "3 Ga at 3.33 Å and 3 Rb at 3.60 Å"}, "lowest_mixture_of_other_formulas": [{"formula": "RbGaI3", "space_group": "P2_1/c", "share_of_atoms": 0.625, "formation_energy_eV_per_atom": -1.062, "structure_is_from": "Alexandria"}, {"formula": "RbI", "space_group": "Fm-3m", "share_of_atoms": 0.25, "formation_energy_eV_per_atom": -1.71, "structure_is_from": "the Materials Project"}, {"formula": "Ga", "share_of_atoms": 0.125}], "energy_above_that_mixture_meV_per_atom": 130}, "structure": {"cell": {"a": 4.868, "c": 24.285}, "sites": [["Rb", "3a", 0, 0, 0], ["Ga", "3b", 0, 0, 0.5], ["I", "6c", 0, 0, 0.2404]], "relaxed_in": "r²SCAN+rVV10", "before_relaxation": {"source": "a calculated one from the Alexandria database", "space_group": "R-3m", "cell": {"a": 4.994, "c": 24.563}, "sites": [["Rb", "3a", 0, 0, 0], ["Ga", "3b", 0, 0, 0.5], ["I", "6c", 0, 0, 0.2399]]}}, "notes_on_the_results": {"notes": ["Through its 6 I, Ga shares edges with 6 Ga. That count leaves out Rb.", "No moments survive from a start with parallel spins.", "The band gap is indirect, from a point near k = (0.32, 0.36, 0.5) to the zone-boundary point k = (0, 0, 1.5). The least direct gap lies at the zone-boundary point k = (0, 0, 1.5). Here k is in the reciprocal axes of the conventional cell."], "on_the_method": {"known_error": "On compounds with a large volume per atom in our tests, it missed measured formation enthalpies by 0.06 eV per atom and volumes by 1.7% on average. Its competing phases and elements may have used any of our builds. Put on one zero, their energies agreed within 0.13 meV per atom in nine of ten, but about one magnetic run in fifty ended in another state."}}, "run_times": {"relaxation_and_ground_state": ["The learned potential PET-MAD, first guess at the structure, which DFT may not use (4 atoms): 13 s on 4 vCPUs (AMD EPYC).", "Our DFT code, r²SCAN+rVV10 single point, 2 runs (4 atoms): 6 s (32 k-points) and 7 s (64 k-points, spin-polarised) on 4 vCPUs (Intel Xeon).", "Our DFT code, r²SCAN+rVV10 relaxation, 2 runs (4 atoms): 9 s (64 k-points, 5 steps) and 12 s (256 k-points, 3 steps) on 4 vCPUs (Intel Xeon).", "Our DFT code, r²SCAN+rVV10 single point with band energies, 3 runs (4 atoms, 64 k-points): from 5 s (bands at 11 k-points) to 7 s (bands at 49 k-points) on 4 vCPUs (Intel Xeon), summing to 18 s.", "Our DFT code, r²SCAN+rVV10+SOC single point with band energies (4 atoms, 32 k-points, bands at 10 k-points): 8 s on 4 vCPUs (Intel Xeon).", "Together these used 4.9 vCPU-minutes."]}}